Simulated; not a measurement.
{"formula": "Ba8CaB6N12", "space_group": "Pm-3m", "property": "relaxed structure and formation energy", "method": {"name": "r²SCAN", "program": "dft", "known_error": "On compounds other than oxides and halides in our tests, it missed measured formation enthalpies by 0.06 eV per atom and volumes by 1.6% on average. Its competing phases and elements may have used one too. Put on one zero, their energies agreed within 0.13 meV per atom in nine of ten, but about one magnetic run in fifty ended in another state."}, "notes": ["A learned potential took the relaxation's first steps, and DFT finished it. No distortion of lower symmetry was looked for, except any that an order of spins or orbitals brings, so the crystal may be unstable against one.", "The hull is built from a list of measured and predicted phases of these elements, in the same method. Most of those were relaxed by a learned potential and then loosely by DFT, which in a few left the potential's cell as it was.", "A label such as B1 counts that element's sites, in the structure's order.", "The formation energy is relative to bcc Ba, fcc Ca, α-rhombohedral B and N₂ molecules.", "Our list of phases has no other structure of this formula, so none was compared.", "The gap in r²SCAN is typically 20 to 30% too narrow, by our tests."], "caution": "Some of these results are doubtful; see the notes after them.", "values": {"formation_energy_eV_per_atom": -1.237, "energy_above_hull_meV_per_atom": 3, "cohesive_energy_eV_per_atom": 5.42, "band_gap_eV": 2.64, "density_g_per_cm3": 4.6, "volume_Å3_per_atom": 18.36, "magnetic_order": "none", "dimensions_of_bonding": 3, "is_polar": false, "nearest_neighbours_Å": {"B–N": 1.34, "Ca–N": 2.6, "Ba–N": 2.77}, "neighbours": {"Ba": "6 N (3 at 2.77 and 3 at 2.97 Å) [BaN₆ octahedron, angles 76 to 100°]", "Ca": "6 N at 2.60 Å [CaN₆ octahedron]", "B1": "2 N at 1.34 Å (180° apart)", "B2": "2 N at 1.36 Å (180° apart)", "N1": "1 B at 1.36 Å, 1 Ca at 2.60 Å and 4 Ba at 2.97 Å", "N2": "1 B at 1.34 Å and 4 Ba at 2.77 Å"}, "shortest_distances_of_other_pairs_Å": {"Ba–Ca": 3.58, "Ba–Ba": 3.78}, "lowest_mixture_of_other_formulas": [{"formula": "Ba3B2N4", "space_group": "P2_12_12_1", "share_of_atoms": 0.889, "formation_energy_eV_per_atom": -1.225, "structure_is_from": "the Materials Project"}, {"formula": "Ca3B2N4", "space_group": "Cmce", "share_of_atoms": 0.111, "formation_energy_eV_per_atom": -1.361, "structure_is_from": "the Materials Project"}], "energy_above_that_mixture_meV_per_atom": 3}, "structure": {"cell": {"a": 7.914}, "sites": [["Ba", "8g", 0.2613, 0.2613, 0.2613], ["Ca", "1a", 0, 0, 0], ["B", "3c", 0, 0.5, 0.5], ["B", "3d", 0.5, 0, 0], ["N", "6e", 0.3286, 0, 0], ["N", "6f", 0.1691, 0.5, 0.5]], "relaxed_in": "r²SCAN", "before_relaxation": {"source": "a guess, made by putting other elements into another crystal's structure, and relaxing or resizing it with learned potentials", "space_group": "Pm-3m", "cell": {"a": 7.9}, "sites": [["Ba", "8g", 0.2617, 0.2617, 0.2617], ["Ca", "1a", 0, 0, 0], ["B", "3c", 0, 0.5, 0.5], ["B", "3d", 0.5, 0, 0], ["N", "6e", 0.3286, 0, 0], ["N", "6f", 0.1691, 0.5, 0.5]]}}, "notes_on_the_results": {"notes": ["Through its 6 N, Ba shares a face with 1 Ca, edges with 6 Ba, and corners with 6 Ba (Ba–N–Ba 149 to 159°). Through its 6 N, Ca shares faces with 8 Ba. That count leaves out B.", "The relaxed crystal is itself among the listed phases, one built by analogy with a form of Ba₈SrB₆N₁₂.", "No moments survive from a start with parallel spins.", "Whether the band gap is direct is left open, since the calculated cell is nearly 2 copies of a smaller one, whose bands it folds together."]}, "run_times": {"relaxation_and_ground_state": ["The learned potential PET-MAD, first guess at the structure, which DFT may not use (27 atoms): 12 s on 4 vCPUs (AMD EPYC).", "r²SCAN single point, 2 runs (27 atoms): 16 s (3×3×3 k-mesh, spin-polarised) and 19 s (5×5×5 k-mesh) on 4 vCPUs (AMD EPYC).", "r²SCAN relaxation (27 atoms, 3×3×3 k-mesh, 5 steps): 15 s on 4 vCPUs (AMD EPYC).", "r²SCAN single point with band energies (27 atoms, 3×3×3 k-mesh, bands at 18 k-points): 7 s on 16 vCPUs (AMD EPYC).", "r²SCAN single point with band energies (27 atoms, 3×3×3 k-mesh, bands at 2 k-points): 20 s on 4 vCPUs (AMD EPYC).", "Together these used 7.3 vCPU-minutes."]}}